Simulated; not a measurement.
{"formula": "Rb2YUS4", "space_group": "P2/m", "property": "electric field gradients and quadrupole couplings", "method": {"name": "r²SCAN+rVV10", "program": "dft", "known_error": "In our tests on 74 crystals, none a known magnet or with a U, 83 quadrupole couplings lay typically 10% from the measured ones, but small ones can be far off, and in four salts with nearly degenerate d orbitals Fe's Mössbauer splittings were mostly 1.6 to 3 times too large."}, "notes": ["The gradients are for atoms at rest. Vzz is the tensor's principal value of largest size. A coupling is the size of eQVzz/h, for the isotope's tabulated quadrupole moment Q (Stone, IAEA, INDC(NDS)-0833, 2021). A site's number counts its element's sites in the structure's order.", "Spin–orbit coupling is left out, which can move the gradients at and beside U. In our tests it moved some heavy elements' by next to nothing, and Bi's in Bi₂Se₃ by over half.", "The gradients are those of the magnetic state, whose order, uneven filling of the orbitals or slight distortion can give a site a gradient or an asymmetry that the structure's symmetry forbids. Where it makes a site's atoms differ, the largest is given. An NQR line leaves out the hyperfine field of that order, which would split it.", "The remaining notes are on the crystal's structure and ground state.", "A partly filled 5f shell has several states in r²SCAN, and a calculation can end in one that is up to 0.1 eV per atom above the lowest, with another gap and another ranking of the magnetic orders.", "The ground state's moments on uranium are the spins alone, without the orbital moments that spin–orbit coupling brings. The real moments on uranium, and their order, may be quite different, or they may vanish.", "r²SCAN puts the filled 5f levels of uranium too high and the empty ones too low, which can close a gap, and then makes its magnetic order unreliable.", "r²SCAN+rVV10 can give a metal moments that are too large, or that the real one lacks, and can choose the wrong order."], "caution": "Some of these results are doubtful; see the notes after them.", "values": {"sites": {"Rb1": {"Vzz_1e21_V_per_m2": -6.61, "asymmetry": 0.02, "Vzz_axis": "at 45° to its shortest bond (to S)", "isotope": "87Rb", "quadrupole_coupling_size_MHz": 21.3, "highest_NQR_line_MHz": 10.7}, "Rb2": {"Vzz_1e21_V_per_m2": -5.86, "asymmetry": 0.02, "Vzz_axis": "at 45° to its shortest bond (to S)", "isotope": "87Rb", "quadrupole_coupling_size_MHz": 18.9, "highest_NQR_line_MHz": 9.45}, "Y": {"Vzz_1e21_V_per_m2": 2.21, "asymmetry": 0.05}, "U": {"Vzz_1e21_V_per_m2": null}, "S1": {"Vzz_1e21_V_per_m2": -1.1, "asymmetry": 0.64, "isotope": "33S", "quadrupole_coupling_size_MHz": 1.85, "highest_NQR_line_MHz": 0.986}, "S2": {"Vzz_1e21_V_per_m2": 1.04, "asymmetry": 0.55, "isotope": "33S", "quadrupole_coupling_size_MHz": 1.74, "highest_NQR_line_MHz": 0.913}}}, "structure": {"cell": {"a": 7.122, "b": 4.103, "c": 7.967, "beta": 107.25}, "sites": [["Rb", "1a", 0, 0, 0], ["Rb", "1e", 0.5, 0.5, 0], ["Y", "1f", 0, 0.5, 0.5], ["U", "1g", 0.5, 0, 0.5], ["S", "2m", 0.2266, 0, 0.6947], ["S", "2n", 0.2617, 0.5, 0.3032]], "relaxed_in": "r²SCAN+rVV10", "starting_structure": "a calculated one from the Alexandria database"}, "ground_state": {"method": "r²SCAN+rVV10", "program": "dft", "energy_above_hull_meV_per_atom": 4, "magnetic_order": "ferromagnetic", "kind_of_order_is_decided_in_this_method": false}, "notes_on_the_results": {"notes": ["In 10²¹ V/m², Vzz comes out as +15.6 (asymmetry 0.61) at U. That isn't given as a value, since the f shell may be partly filled, and this calculation can't be relied on for which of its orbitals are filled.", "At Y, S1 and S2, a coarser mesh of k-points may change the gradient by up to a quarter, or by 0.04 × 10²¹ V/m² where it is small.", "The remaining notes are on the crystal's structure and ground state.", "The magnetic order is undecided, since the lowest states are too close to rank with confidence.", "The ground state's bands, in r²SCAN+rVV10, touch or overlap only slightly, and that functional can close a real gap."]}, "run_times": {"this_property": ["r²SCAN+rVV10 single point with electric field gradients (8 atoms, 1,764 k-points, spin-polarised): 11 min on 32 vCPUs (Intel Xeon).", "r²SCAN+rVV10 single point with electric field gradients (8 atoms, 840 k-points, spin-polarised): 6.3 min on 16 vCPUs (Intel Xeon).", "Together these used 7.4 vCPU-hours."]}}